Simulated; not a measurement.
{"formula": "Na4Ce3YS8", "space_group": "R-3m", "property": "band gap and magnetic moments under pressure", "method": {"name": "r²SCAN, from cells of slightly less and more volume with the shape and atoms relaxed, at 0 K", "program": "dft", "known_error": "In our tests of r²SCAN on nine mostly stiff crystals without moments, the gap's dE/d ln V was on average 1.0 eV from the measured one and its dE/dP 7 meV per GPa, though a soft crystal's error per GPa can be many times that, and those tests say nothing of a magnet's slopes."}, "notes": ["The remaining notes are on the crystal's structure and ground state.", "r²SCAN leaves the 4f electron of trivalent Ce at the Fermi level, which can make an insulator a metal. A partly filled 4f shell has several states in r²SCAN, and a calculation can end in one that is up to 0.1 eV per atom above the lowest.", "Beside the open 4f shell of trivalent Ce, Eu or Yb, the gap in r²SCAN usually opens at the 4f levels, and was 4 to 8 times too narrow in our tests on five oxides.", "r²SCAN can choose the wrong magnetic order, or give one to a crystal that really has none."], "caution": "Some of these results are doubtful; see the notes after them.", "values": {"gap_slope_with_pressure_meV_per_GPa": null, "gap_slope_with_log_volume_eV": null, "least_direct_gap_slope_with_log_volume_eV": null, "log_moment_slope_with_log_volume": null, "hydrostatic_bulk_modulus_GPa": null}, "structure": {"cell": {"a": 8.243, "c": 19.865}, "sites": [["Na", "3a", 0, 0, 0], ["Na", "9e", 0.5, 0, 0], ["Ce", "9d", 0.5, 0, 0.5], ["Y", "3b", 0, 0, 0.5], ["S", "6c", 0, 0, 0.2456], ["S", "18h", 0.1623, 0.8377, 0.5773]], "relaxed_in": "r²SCAN", "starting_structure": "a calculated one from the Alexandria database"}, "ground_state": {"method": "r²SCAN", "program": "dft", "energy_above_hull_meV_per_atom": 5, "band_gap_eV": 0.75, "magnetic_order": "ferromagnetic", "kind_of_order_is_decided_in_this_method": false}, "notes_on_the_results": {"notes": ["Under pressure the energy jumps in a strained cell, as it does where the electrons end in another state, so no slope is given.", "Its elastic constants didn't settle whether the structure is mechanically stable, and these results are for it with its symmetry kept.", "The remaining notes are on the crystal's structure and ground state.", "The magnetic order is undecided, since the lowest states are too close to rank with confidence.", "The gap depends on the order: in r²SCAN and on the same k-points, another state, with opposed spins and no net moment, has a gap that is 0.06 eV wider."]}, "run_times": {"this_property": ["r²SCAN relaxation in a fixed cell, 2 runs (16 atoms, 5×5×5 k-mesh, spin-polarised, 3 steps): 86 s to 4.3 min each on 16 vCPUs."]}}